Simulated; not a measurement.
{"fragment": "Al(N(CH3)2)Cl2", "formula": "AlC2H6NCl2", "face": "RuAl(100)", "about": "Part of a network of reactions for the thermal atomic layer deposition of RuAl on itself. The slab was cut from the crystal at rev-vdW-DF2's lattice (a = 2.993 Å), and is 8.8 Å thick, with its lowest 57% of atoms held and Al outermost. In rev-vdW-DF2 it had the lowest surface energy of 8 endings of 5 low-index faces that aren't polar, each in its smallest cell, at chemical potentials midway between those of the film's equilibria with its two neighbouring solids. In rev-vdW-DF2's tests of this slab with Cl, CO and an adatom, a finer k-mesh than the energies' moved an energy of adsorption by up to 0.02 eV (0.9%), a wider cell (where the site was the same) by 0.02 eV (0.9%), and more held layers by 0.02 eV (1.2%), where the percentages are of those energies' mean size.", "method": "Plane-wave PAW DFT. rev-vdW-DF2 made the structures and vibrations, from starts that learned potentials proposed, and r²SCAN+rVV10, optB88-vdW and RPBE are single points on those structures. optB88-vdW is close kin to rev-vdW-DF2, so their agreement shows little, and RPBE has no dispersion, so it binds large fragments too weakly. A star marks what is adsorbed. Each fragment is alone in its cell on a clean face, where a film that grows is crowded and rough. Energies are electronic, with no zero-point energy unless they say so. The slab is Al48Ru36, with its lowest 48 atoms held, in a cell of 1.07 nm² by 25 Å, with a dipole correction. Its k-mesh is 2×2 shifted for structures and 3×3 for energies, which are extrapolated from a Gaussian smearing of 0.2 eV. Each energy had a search for lower electronic states. rev-vdW-DF2's also tested for a magnet, and the other methods have spin only where it found one. Free molecules and solids were relaxed in rev-vdW-DF2 too, in cells and meshes of their own, and each method has one cutoff for them and the slab. Atoms count as bonded within 1.22 times the sum of their covalent radii plus 0.1 Å, and hollows of different stacking aren't told apart. Wavenumbers are with the slab held still, so by the reduced mass the stretch of a bond to one of its atoms is too low, by up to about half where that atom is much the lighter.", "search": "The learned potential PET-MAD relaxed 112 starts, which were made by docking it at random sites. It then tried 96 changes to the lowest. Another learned potential relaxed 144 more starts. DFT relaxed 3 of the proposed structures.", "known_errors": ["Against 9 binding energies of H, O and small molecules on Ru, Rh and Ir, derived from measurements, the mean absolute error was 0.33 eV (29% of the mean size) in rev-vdW-DF2, 0.49 (43%) in r²SCAN+rVV10, 0.33 (29%) in optB88-vdW and 0.29 (25%) in RPBE. In rev-vdW-DF2, all of them were too strong. RPBE's error is mostly that of NH₃ and two alkanes, which it binds too weakly or not at all. In rev-vdW-DF2, 7 differences between them of over 0.2 eV (0.61 on average) were 25% off, and 100% had the right sign. So rev-vdW-DF2 missed our pass mark (0.2 eV and 25%, with differences under 50% off and 85% right in sign). Trends between faces are barely tested. No measured case had a halogen, a precursor or a large ligand, or was on Mo or a compound.", "In all 26 whole reactions that were checked against tabulated enthalpies (of metal halides, carbonyls and RuO₄), all four methods put the way from the gaseous precursor to the film too far uphill, by a mean 1.6 to 1.9 eV a molecule (47% to 57% of the mean size). Their spread doesn't show this error, and how it's shared among the steps is unknown.", "A random 75 early fragments were searched again, about three times as hard and from another seed. In rev-vdW-DF2 that found a state over 0.1 eV lower (3% of a mean formation energy) in 6 of them, by at most 0.8 eV. The larger ones among them had had about 50 to 65 starts on PET-MAD, where later ones have 112."], "first_starts_that_became_something_else_on_PET-MAD": {"Al(N(CH3)2)Cl* + Cl*": 5}, "adsorption_energy_eV": {"reaction": "Al(N(CH3)2)Cl2(g) → Al(N(CH3)2)Cl2*", "rev-vdW-DF2": -2.9, "r²SCAN+rVV10": -3.06, "optB88-vdW": -2.96, "RPBE": -1.67, "range": "1.39 eV, 53% of their mean size (0.16 eV without RPBE)", "signs": "agree"}, "formation_energy_eV": {"reaction": "Al(solid) + 2 CH4(g) + NH3(g) + 2 HCl(g) → Al(N(CH3)2)Cl2* + 3.5 H2(g)", "rev-vdW-DF2": -3.44, "r²SCAN+rVV10": -3.43, "optB88-vdW": -3.8, "RPBE": -1.65, "range": "2.15 eV, 70% of their mean size (0.37 eV without RPBE)", "signs": "agree"}, "desorption": {"about": "Whole, by detailed balance with an ideal gas, assuming that every collision sticks with no barrier, on 15 sites a nm². It may react sooner. The adsorbate's atoms vibrate harmonically on a rigid slab, with imaginary modes and those under 50 cm⁻¹ raised to that, which understates the entropy of what is loosely bound.", "°C": [200, 300, 400], "rev-vdW-DF2_zero_point_change_on_adsorbing_eV": 0.04, "free_energy_of_adsorption_at_10_Pa_eV": {"rev-vdW-DF2": [-1.42, -1.13, -0.84], "r²SCAN+rVV10": [-1.58, -1.29, -0.99], "optB88-vdW": [-1.48, -1.19, -0.89], "RPBE": [-0.2, 0.1, 0.39]}, "log10_rate_constant_per_s": {"rev-vdW-DF2": [-11.3, -6.1, -2.5], "r²SCAN+rVV10": [-13.0, -7.5, -3.7], "optB88-vdW": [-12.0, -6.7, -2.9], "RPBE": [1.7, 4.7, 6.7], "range": [14.7, 12.2, 10.4], "range_without_RPBE": [1.7, 1.4, 1.2]}}, "in_rev-vdW-DF2": {"bonded": "Al to 4 Al and 1 Ru; N to 1 Al; Cl to 1 Al", "bonds_to_the_slab_Å": {"Al1–Ru(s)": [2.53], "Al1–Al(s)": [2.66, 2.77, 2.89, 2.99], "N6–Al(s)": [2.02], "Cl12–Al(s)": [2.48]}, "own_bonds_Å": {"Al1–N6": 1.96, "C2–N6": 1.48, "N6–C7": 1.48, "Al1–Cl11": 2.19, "Al1–Cl12": 2.29}, "bader_charge_e": -0.46, "bader_charges_e": {"Al1": 2.15, "C2": 0.3, "N6": -1.5, "C7": 0.3, "Cl11": -0.83, "Cl12": -0.88}, "work_function_eV": {"clean": 3.36, "with_it": 3.72}, "d_band_centre_of_the_bonded_atoms_when_clean_eV": -1.24, "largest_move_of_a_slab_atom_Å": 0.51, "wavenumbers_cm-1": "31 73 83 106 142 161 166 194 199 213 258 269 290 358 365 440 468 516 901 1024 1074 1097 1135 1211 1382 1412 1416 1434 1437 1450 2865 2885 2948 2951 3010 3019", "poses_and_their_eV_above_it_on_the_structures_mesh": [["Al to 4 Al and 1 Ru; N to 1 Al; Cl to 1 Al (×2)", 0.0], ["Al to 4 Al and 1 Ru; N to 1 Al; Cl to 1 Al", 0.0]], "structure_Å": "Al1 0.00 0.00 1.77; C2 2.31 1.48 2.94; H3 3.41 1.57 2.92; H4 1.87 2.37 2.47; H5 1.99 1.45 4.00; N6 1.89 0.26 2.22; C7 2.53 -0.89 2.89; H8 2.25 -0.93 3.95; H9 3.63 -0.81 2.82; H10 2.22 -1.84 2.42; Cl11 -0.74 -1.62 3.04; Cl12 -0.89 1.94 2.61; Ru(s) -0.15 -0.07 -0.76; Al(s) -2.37 -0.54 0.03; Al(s) -0.64 2.16 0.15; Al(s) 2.13 0.35 0.22; Al(s) 0.25 -2.31 0.05"}, "run_times": ["a search for a fragment's poses with the learned potential PET-MAD (96 atoms): 418 s on 16 vCPUs (AMD EPYC).", "relaxations with a learned potential, and not DFT (96 atoms): 23 s on one shared H100.", "rev-vdW-DF2 relaxation of a slab, 4 runs (84 to 96 atoms): 28 to 126 s each on 16 vCPUs (AMD EPYC).", "rev-vdW-DF2 single point on a slab, with a search for lower electronic states, 4 runs (84 to 96 atoms): 19 to 219 s each on 16 vCPUs (AMD EPYC).", "r²SCAN+rVV10 single point on a slab, with a search for lower electronic states, 2 runs (84 to 96 atoms): 89 to 116 s each on 16 vCPUs (AMD EPYC).", "optB88-vdW single point on a slab, with a search for lower electronic states, 2 runs (84 to 96 atoms): 42 to 60 s each on 16 vCPUs (AMD EPYC, Intel Xeon).", "RPBE single point on a slab, with a search for lower electronic states, 2 runs (84 to 96 atoms): 21 to 33 s each on 16 vCPUs (AMD EPYC).", "rev-vdW-DF2 force constants of an adsorbate by finite differences in the DFT code, 2 runs (96 atoms): 515 to 1,438 s each on 16 vCPUs (AMD EPYC, Intel Xeon)."]}